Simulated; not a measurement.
{"formula": "EuCrH5", "space_group": "Pnma", "property": "relaxed structure and formation energy", "method": {"name": "r²SCAN", "program": "dft", "known_error": "On magnetic metals in our tests, it missed measured formation enthalpies by 0.08 eV per atom and volumes by 2% on average. Its competing phases and elements may have used any of our builds. Put on one zero, their energies agreed within 0.13 meV per atom in nine of ten, but about one magnetic run in fifty ended in another state."}, "notes": ["A learned potential took the relaxation's first steps, and DFT finished it. No distortion of lower symmetry was looked for, except any that an order of spins or orbitals brings, so the crystal may be unstable against one.", "The hull is built from a list of measured and predicted phases of these elements, in the same method. Most of those were relaxed by a learned potential and then loosely by DFT, which in a few left the potential's cell as it was.", "In our tests the cohesive energies of 22 transition metals missed by 0.4 eV per atom on average, and a compound carries its elements' errors in proportion.", "The states at the Fermi level are averaged over about 0.1 eV.", "The formation energy leaves out zero-point energy, which matters with so much hydrogen.", "A label such as H1 counts that element's sites, in the structure's order.", "Our list of phases has no other structure of this formula, so none was compared.", "r²SCAN can make the volume of a compound of divalent Eu 5% too small.", "r²SCAN can give a metal moments that are too large, or that the real one lacks, and can choose the wrong order."], "caution": "Some of these results are doubtful; see the notes after them.", "structure": {"cell": {"a": 4.509, "b": 4.806, "c": 11.991}, "sites": [["Eu", "4c", 0.2317, 0.25, 0.1], ["Cr", "4c", 0.2212, 0.25, 0.827], ["H", "4c", 0.4213, 0.25, 0.5901], ["H", "8d", -0.0048, 0.5252, 0.2532], ["H", "8d", 0.1894, 0.5007, 0.423]], "relaxed_in": "r²SCAN", "before_relaxation": {"source": "a guess, made by putting other elements into another crystal's structure, and relaxing or resizing it with learned potentials", "space_group": "Pnma", "cell": {"a": 4.484, "b": 4.804, "c": 11.952}, "sites": [["Eu", "4c", 0.2287, 0.25, 0.0992], ["Cr", "4c", 0.2194, 0.25, 0.8269], ["H", "4c", 0.4182, 0.25, 0.5876], ["H", "8d", 0.0055, 0.5255, 0.2537], ["H", "8d", 0.1937, 0.5006, 0.4237]]}}, "values": {"formation_energy_eV_per_atom": -0.39, "energy_above_hull_meV_per_atom": 0, "cohesive_energy_eV_per_atom": 2.87, "band_gap_eV": 0.0, "states_at_fermi_level_per_eV_per_atom": 0.1, "unenhanced_sommerfeld_coefficient_mJ_per_K2_per_mol_of_atoms": 0.24, "density_g_per_cm3": 5.34, "volume_Å3_per_atom": 9.28, "magnetic_order": "ferrimagnetic", "kind_of_order_is_decided_in_this_method": false, "net_moment_μB_per_formula_unit": 4.06, "dimensions_of_bonding": 3, "is_polar": false, "nearest_neighbours_Å": {"Cr–H": 1.68, "Eu–H": 2.41}, "neighbours": {"Eu": "13 H at 2.41 to 2.74 Å and 3 Cr at 3.27 Å", "Cr": "7 H at 1.68 to 1.89 Å, 2 Cr at 2.91 Å (Cr–Cr–Cr 101°) and 3 Eu at 3.27 Å", "H1": "1 Cr at 1.68 Å and 3 Eu (2 at 2.50 and 1 at 2.67 Å)", "H2": "2 Cr at 1.74 and 1.89 Å (106° apart) and 2 Eu at 2.50 Å", "H3": "1 Cr at 1.71 Å and 3 Eu (1 at 2.41, 1 at 2.46 and 1 at 2.74 Å)"}, "shortest_distances_of_other_pairs_Å": {"Eu–Eu": 3.99}, "lowest_mixture_of_other_formulas": [{"formula": "Eu2CrH6", "space_group": "Fm-3m", "share_of_atoms": 0.643, "formation_energy_eV_per_atom": -0.5, "structure_is_from": "OQMD"}, {"formula": "CrH2", "space_group": "I4/mmm", "share_of_atoms": 0.214, "formation_energy_eV_per_atom": -0.004, "structure_is_from": "the Materials Project"}, {"formula": "H2", "share_of_atoms": 0.143}], "energy_above_that_mixture_meV_per_atom": -67}, "notes_on_the_results": {"notes": ["Through its 13 H, Eu shares faces with 2 Eu and 3 Cr, edges with 6 Eu and 4 Cr, and corners with 2 Eu. Through its 7 H, Cr shares faces with 3 Eu, and edges with 4 Eu and 2 Cr.", "The formation energy is relative to distorted bcc Eu (antiferromagnetic in r²SCAN), antiferromagnetic bcc Cr and H₂ molecules.", "The relaxed crystal is itself among the listed phases, one built by analogy with a form of SrAlH₅.", "The magnetic order is undecided, since the lowest states are too close to rank with confidence.", "It has no gap, as the valence and conduction bands overlap, by at least 0.60 eV. r²SCAN puts europium's filled 4f states too high, which often closes a gap, and then makes its magnetic order unreliable. In that functional the crystal's electrons nearly fill whole bands, so the real one may well be a semiconductor."]}, "run_times": {"relaxation_and_ground_state": ["The learned potential PET-OMat, first guess at the structure, which DFT may not use (28 atoms): 11 s on 4 vCPUs (AMD EPYC).", "r²SCAN single point (28 atoms, 40 k-points, spin-polarised): 27 s on 4 vCPUs (Intel Xeon).", "r²SCAN single point, 61 runs (spin-polarised): from 13 s (28 atoms, 168 k-points, light settings) to 67 s (56 atoms, 192 k-points) on 16 vCPUs, summing to 30 min.", "r²SCAN relaxation, 4 runs (spin-polarised): from 29 s (28 atoms, 168 k-points, 6 steps) to 1.9 min (56 atoms, 72 k-points, 6 steps) on 16 vCPUs (Intel Xeon), summing to 3.6 min.", "r²SCAN single point with band energies (28 atoms, 384 k-points, bands at 177 k-points, spin-polarised): 43 s on 16 vCPUs (Intel Xeon).", "Together these used 9.1 vCPU-hours."]}}